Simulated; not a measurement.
{"formula": "Lu5GaS9", "space_group": "P-1", "property": "point defect", "of": {"defect": "interstitial Lu"}, "method": {"name": "HSE06 supercell at one k-point, with the atoms held where r²SCAN left them after a search in PBEsol, and corrected for its size", "program": "VASP 6.6.1, with our DFT code for the band gap and the permittivities, and pydefect 0.10.1 for the correction"}, "notes": ["Charges from +3 to −1 were calculated, in a supercell of 60 atoms whose images lie 11.4 Å apart. There, at one mean-value k-point, away from Γ, VASP relaxed 13 defect structures with PBEsol, and then, with r²SCAN, the best at each charge that the defect held. A relaxation stops, often at its first step in the second functional, once it is predicted to gain under 4 meV more in the first or 8 meV in the second, and that gain is counted. One that runs out of steps may have up to 50 meV left. The size correction (after Kumagai and Oba) uses a static permittivity of 12.2 to 13.5 by axis.", "Each charge's spin was chosen at a k-point that splits degenerate levels, and in PBEsol unless another came close there, so a higher one may be the true one. Only its likeliest places were calculated, so a lower one may have been missed. Only the nearest neighbours are listed, so longer bonds may be left out.", "The remaining notes are on the crystal's structure and ground state.", "The gap in r²SCAN is typically 20 to 30% too narrow, by our tests."], "caution": "Some of these results are doubtful; see the notes after them.", "structure": {"cell": {"a": 7.745, "b": 10.045, "c": 10.147, "alpha": 106.29, "beta": 100.27, "gamma": 101.86}, "sites": [["Lu", "2i", 0.0358, 0.1891, 0.4565], ["Lu", "2i", 0.1375, 0.8537, 0.2227], ["Lu", "2i", 0.2486, 0.4896, 0.0101], ["Lu", "2i", 0.3097, 0.8218, 0.8782], ["Lu", "2i", 0.361, 0.1575, 0.7668], ["Ga", "2i", 0.3772, 0.5978, 0.4747], ["S", "2i", 0.0484, 0.6678, 0.9572], ["S", "2i", 0.0869, 0.9819, 0.8147], ["S", "2i", 0.1396, 0.3217, 0.7359], ["S", "2i", 0.1884, 0.6634, 0.6097], ["S", "2i", 0.2324, 0.0038, 0.4942], ["S", "2i", 0.3258, 0.3508, 0.3996], ["S", "2i", 0.3493, 0.6766, 0.2794], ["S", "2i", 0.418, 0.9923, 0.1545], ["S", "2i", 0.4801, 0.3338, 0.0393]], "relaxed_in": "r²SCAN", "starting_structure": "a measured one from the Crystallography Open Database"}, "values": {"host_band_gap_eV": 2.76, "stable_charges": [3, 2, 1, 0], "further_charges_may_be_stable": true, "transition_levels": [{"charges": "+3/+2", "above_valence_band_eV": null, "below_conduction_band_eV": null}, {"charges": "+2/+1", "above_valence_band_eV": null, "below_conduction_band_eV": null}, {"charges": "+1/0", "above_valence_band_eV": 2.71, "below_conduction_band_eV": 0.05, "kind": "shallow donor"}]}, "ground_state": {"method": "r²SCAN", "program": "our DFT code", "energy_above_hull_meV_per_atom": 0, "magnetic_order": "none"}, "notes_on_the_results": {"notes": ["VASP then ran HSE06 on five of the defect's structures and on the perfect cell, with the atoms held. Those are the states that were stable in r²SCAN or might become so, and the hybrid hasn't tested any other charge. The valence-band top is the perfect cell's highest level, moved by r²SCAN's step from its k-point to the true top, and the gap of 2.8 eV is HSE06's by our DFT code.", "The study in r²SCAN has these doubts. At a charge of −1, but for the move of the conduction-band bottom to HSE06's, electrons are bound hardly more deeply than in the perfect crystal, if at all, and may lie on the host. So that charge isn't counted. Whether a charge more negative than +1 is stable isn't known, since that turns on an energy that this method can't give. The hybrid ran only on its structures, so a level beside a charge of −1 isn't settled here either.", "A carrier is widely spread in the hybrid. In so small a cell its exchange with itself and the size correction then make its level too deep, so that isn't settled.", "As the Fermi level rises through the gap, the defect's charge goes from +3 to +2, then +1, then 0. (+3/+2) isn't settled, and came out 2.08 eV above the valence-band top and 0.68 eV below the conduction-band bottom. (+2/+1) isn't settled, and came out 2.29 eV above the valence-band top and 0.47 eV below the conduction-band bottom. (+1/0) is shallow: no deeper state of its electron was found, and a hydrogen-like model with a calculated band mass of 0.58 free-electron masses binds it by roughly 0.047 eV. No negative state was found to be stable in the gap (though the crossing (+1/−1) lies only 0.05 eV inside the conduction band).", "Counting from the valence-band top, the study from r²SCAN's energies, in the same gap, has (+3/+2) at 2.19 eV; (+2/+1) at 2.38 eV; (+1/−1) at 2.58 eV. Not all of that study's levels are settled.", "At a charge of +3, it has 6 S at 2.67 to 2.78 Å. At a charge of +2, with one unpaired electron and 40% of the atoms' spin on three Lu, it has 6 S at 2.69 to 2.78 Å. At a charge of +1, it has 6 S at 2.69 to 2.79 Å.", "At a charge of +2 and +1 a carrier has a wide orbital, which in so small a cell gains up to 0.09 eV too much by exchange with itself, so it may be bound that much less.", "A shallow level's depth isn't the hybrid's own, since the model takes its mass and permittivity from the study in r²SCAN. HSE06 often makes so wide a gap too narrow, by a few tenths of an eV or, in the widest, by over 2 eV, so levels may lie further from one edge or both than is given, and one just inside the true gap may be missed."], "on_the_method": {"known_error": "This sort of defect wasn't checked systematically, but donors' levels deeper than 0.1 eV were 0.3 eV from measured ones on average, and anion vacancies' 0.5 eV."}}, "run_times": {"this_property": ["Our DFT code, r²SCAN single point (30 atoms, 12 k-points): 46 s on 4 vCPUs (Intel Xeon).", "Our DFT code, HSE06 single point (30 atoms, 12 k-points): 3.4 min on 32 vCPUs (Intel Xeon).", "Our DFT code, r²SCAN single point with band energies (30 atoms, 36 k-points, bands at 4 k-points): 12 s on 16 vCPUs (AMD EPYC).", "Our DFT code, r²SCAN DFPT Γ-point phonons, permittivity and Born charges with their ground state (30 atoms, 36 k-points, further k-points of its own for the field's response): 5.4 min on 16 vCPUs (AMD EPYC).", "pydefect, finite-size charge corrections, 21 runs: 2 to 3 s each on 4 vCPUs, summing to 44 s.", "Its runs, timed or not, include those on the perfect crystal, and the semilocal search for the defect's structures."]}}